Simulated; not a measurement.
{"title": "First ligand exchange, on hydroxylated α-Al₂O₃(0001), with 15.3 bridging OH per nm²: Nb(OEt)₅ monomer binds at O–H and loses OEt as EtOH", "sort": "first ligand exchange", "process": "Steps of this sort occur in a precursor's half-cycle of atomic layer deposition. These molecules and this surface are one of many combinations that were calculated for comparison, and need not be a working process.", "equation": "O–H* + Nb(OEt)₅ → O–Nb(OEt)₄* + EtOH", "notation": "A star marks what is bound to the surface. OEt is ethoxo. Nb(OEt)₅ arrives as a monomer. Such compounds can form dimers or chains, and the energies leave out what it takes to part those.", "surface": "hydroxylated α-Al₂O₃(0001), with 15.3 bridging OH per nm²", "molecules": ["Nb(OEt)₅, pentaethoxoniobium", "EtOH, ethanol"], "series": [{"series": "on several surfaces: Nb(OEt)₅ monomer binds at X–H and loses OEt as EtOH", "what_changes": "the surface", "here": "hydroxylated α-Al₂O₃(0001), with 15.3 bridging OH per nm²"}, {"series": "on hydroxylated α-Al₂O₃(0001), with 15.3 bridging OH per nm²: M(OEt)₅ binds at O–H and loses OEt as EtOH", "what_changes": "the central atom M", "here": "Nb (monomer)"}, {"series": "on hydroxylated α-Al₂O₃(0001), with 15.3 bridging OH per nm²: NbL₅ binds at O–H and loses L as HL", "what_changes": "the ligand L", "here": "OEt (monomer)"}], "method": {"slab": "The slab was cut from the bulk crystal, with 4 Al–O₃–Al layers, of which the lowest is held. Each outer Al was replaced by three H. Its back is bare and relaxed. The cell has r²SCAN+rVV10's own lattice constants. For this record DFT relaxed all but the 35 held atoms of the slab's 154 (Al₄₉H₂₁O₈₄), in a periodic cell of 12.58 by 12.58 Å at 120° (1.37 nm²) that is 27.5 Å high. Any DFT that went into making the slab beforehand, as for its lattice constants, was done in our DFT code, another plane-wave PAW code.", "dft": "Plane-wave PAW DFT in VASP 6.6.1, with a cutoff of 500 eV, the Γ point alone, Gaussian smearing of 0.01 eV and a dipole correction. Each gas is one molecule in a box, at the same cutoff. The PAW datasets are VASP's Al, C_GW_new, H_GW, Nb_sv_GW and O_GW_new, whose projectors are applied in real space on slabs. Structures were converged on r²SCAN+rVV10's own forces, to 0.03 eV/Å unless a doubt says otherwise, by our optimiser, in which a learned potential only chooses the next point. Each energy is then a single point from a fresh start, with its total moment held at a whole number. Where a closed shell on a slab had orbitals that polarise easily, or a narrow gap, a start with opposed moments was tried too, and a triplet if that won, if the gap was narrow or, in r²SCAN+rVV10, if one atom had filled and empty levels close together. A molecule with a small gap was tried at other total moments. Other methods began from r²SCAN+rVV10's moments, and on a slab kept an open shell's total. The lowest state is given, and that search can miss a lower one. The values in HSE06-D3(BJ), rev-vdW-DF2 and RPBE are such single points on r²SCAN+rVV10's structures, and not those methods' own minima or saddles. RPBE has no dispersion term, so can put a state that dispersion binds, as it does a large adsorbed molecule, far too high. Short launches in RPBE start each run, seed its spins, and print the charges of r²SCAN+rVV10's orbitals, which they then hold still. Their energies and forces, of which VASP can warn, aren't used.", "search": "Paths were searched with the potential PET-MAD (PET-MAD-S 1.6, learned from r²SCAN without spin), with D3(BJ) added. From 28 choices of reacting atoms it relaxed 210 poses with the bonds half made, tried to climb from 32 of them to saddles, and drove the bonds from 20 other starts, and found 29 paths, repeats included. The choices were of these sorts: at an OH bonded to two Al, with that group's own hydrogen; at an OH bonded to two Al, with the proton of a neighbour, an OH bonded to two Al; at an OH bonded to two Al, with that group's own hydrogen, from a start that also touches an OH bonded to two Al. A second learned potential made 192 further searches for saddles and relaxed 200 poses of the adsorbed gas. 5 of the lowest paths were then tried in DFT. The record gives one that runs downhill from the gas if there is one, and otherwise the lowest, preferring those without side reactions. Each saddle has a negative curvature in DFT, and was followed down on both sides. A lower path, or another reaction altogether, may exist. Any barrier between the gas and the path's start wasn't searched for in DFT.", "zero_point_terms": "They are harmonic, from the vibrations of 17 atoms at and around the reacting bonds, with all the others held. Each is for r²SCAN+rVV10's own states, and needn't suit a method whose value is between others. None is given for a value whose free molecule isn't wholly among those atoms. DFT's are from central differences of 0.03 Å, which soften the turning of an X–H, so that a free H₂'s or HF's reads up to about 200i cm⁻¹. "}, "known_errors": ["This sort of step missed our check against measurements. Against 4 measured apparent activation energies, of silanes with silica's OH and of water with Al–CH₃, with zero-point terms added, r²SCAN+rVV10 was off by 0.27 eV on average (31% of their mean size), and too low in 2. On the same structures the error was 0.26 eV (30%) in HSE06-D3(BJ), 0.28 eV (33%) in rev-vdW-DF2, 0.48 eV (56%) in RPBE. Of 5 differences over 0.3 eV between those cases, r²SCAN+rVV10 had the right sign in 3, and was off by 0.45 eV (55%) on average. One reference was measured in supercritical CO₂, and one is our slope through two measured rates. No barrier of a metal precursor, or on a nitride, was checked. As a rough test of energies, one molecule's ligand exchanges in r²SCAN+rVV10 released this share of a whole cycle's measured heat, which includes the film's condensation: 72% for Al₂O₃. These checks, and any counts of repeated searches, are from calculations in our DFT code, another code. On our DFT code's structures for 81 cases, VASP's barriers and energies differed from that code's by a mean 0.016 eV in r²SCAN+rVV10 (1.4% of their mean size), by 0.009 eV or less in HSE06-D3(BJ) and RPBE (under 1%), and by 0.031 eV in rev-vdW-DF2 (3%). In the 38 quickest of 64 cases that were repeated whole, r²SCAN+rVV10's values differed by a median 0.013 eV (1%). But three of those searches ended with another path or site, and had values up to fourfold, or 1.5 eV, apart.", "In 97 random steps of this kind, searched with one potential, a second search with twice the tries found a path more than 0.1 eV lower, or one with no barrier, in 16, where barriers averaged 0.9 eV. Three slower ones hadn't ended, and neither search can find a mechanism that wasn't among its routes.", "In our DFT code, a finer k-mesh moved barriers and reaction energies by under 0.01 eV on average (under 1%), and by 0.17 eV at most.", "Energies are electronic ones, extrapolated to no smearing, with no zero-point, thermal or entropy terms and no spin–orbit coupling. They hold for this slab and coverage, and the slab's size wasn't varied for this case."], "doubts": ["Some of these results are doubtful; see the notes after them."], "reacting_bonds": {"site_and_mechanism": "at an OH bonded to two Al, with the proton of a neighbour, an OH bonded to two Al", "bonds_to_form": ["H144–O158", "Nb155–O128"], "bonds_to_break": ["O124–H144"], "pairs_that_the_search_drew_together": ["H151–O124"], "bonds_free_to_break_or_stay": ["Nb155–O158", "O128–H151"]}, "outcome": "One saddle was found on the path. The path's largest rise is from the adsorbed complex to the products apart.", "values": [{"quantity": "barrier", "definition": "The energy of the saddle less that of the adsorbed complex. The path itself starts 0.08 eV above the latter, and no barrier between those two was calculated.", "eV": {"r²SCAN+rVV10": 0.58, "HSE06-D3(BJ)": 0.57, "rev-vdW-DF2": 0.45, "RPBE": 0.43}, "agreement": "The slab's 3 methods with dispersion span 0.13 eV, or 22% of r²SCAN+rVV10's value.", "zero_point_term_to_add_eV": {"r²SCAN+rVV10": -0.13}}, {"quantity": "saddle's energy from the gas", "definition": "The energy of the saddle less that of the reactants apart. It's negative where the saddle lies below the gas's level.", "eV": {"r²SCAN+rVV10": -1.45, "HSE06-D3(BJ)": -1.51, "rev-vdW-DF2": -1.37, "RPBE": 1.17}, "agreement": "The slab's 3 methods with dispersion agree on the sign, and span 0.14 eV, or 10% of r²SCAN+rVV10's value. RPBE, without dispersion, has the opposite sign to r²SCAN+rVV10."}, {"quantity": "reverse barrier", "definition": "The energy of the saddle less that of the path's end.", "eV": {"r²SCAN+rVV10": 0.54, "HSE06-D3(BJ)": 0.59, "rev-vdW-DF2": 0.48, "RPBE": 0.61}, "agreement": "The slab's 3 methods with dispersion span 0.11 eV, or 20% of r²SCAN+rVV10's value.", "zero_point_term_to_add_eV": {"r²SCAN+rVV10": -0.14}}, {"quantity": "largest rise", "definition": "Each method's own largest rise from one state to a later one, between the reactants and the products, among the states that it calculated. In r²SCAN+rVV10 it's from the adsorbed complex to the products apart.", "eV": {"r²SCAN+rVV10": 1.62, "HSE06-D3(BJ)": 1.42, "rev-vdW-DF2": 1.47, "RPBE": 1.17}, "agreement": "The slab's 3 methods with dispersion span 0.20 eV, or 12% of r²SCAN+rVV10's value."}, {"quantity": "adsorption energy", "definition": "The energy of the adsorbed complex less that of the reactants apart. It's negative where the gas binds, before it reacts. Only places near the reacting sites were searched.", "eV": {"r²SCAN+rVV10": -2.02, "HSE06-D3(BJ)": -2.08, "rev-vdW-DF2": -1.82, "RPBE": 0.74}, "agreement": "The slab's 3 methods with dispersion agree on the sign, and span 0.26 eV, or 13% of r²SCAN+rVV10's value. RPBE, without dispersion, has the opposite sign to r²SCAN+rVV10."}, {"quantity": "reaction energy", "definition": "The energy of the products apart less that of the reactants apart. It's negative where the step releases energy. The surface after was relaxed from this path's end, and may not be in its lowest form.", "eV": {"r²SCAN+rVV10": -0.4, "HSE06-D3(BJ)": -0.68, "rev-vdW-DF2": -0.39, "RPBE": 0.78}, "agreement": "The slab's 3 methods with dispersion agree on the sign, and span 0.29 eV, or 72% of r²SCAN+rVV10's value. RPBE, without dispersion, has the opposite sign to r²SCAN+rVV10."}, {"quantity": "reaction energy to the lowest product found", "definition": "The same equation's energy, to the lowest product of a separate search over sites and conformers, which a learned potential proposed and DFT relaxed. No path to that product was calculated. This case's series take this value. Its route or site, before it relaxed: at an OH bonded to two Al, with the proton of a neighbour, an OH bonded to two Al. In it O114 is bonded to H135, Al110, Al100 and Nb155; O121 is bonded to Al107, Al100 and Nb155; Nb155 is bonded to O121, O190, O166, O174, O182, O128 and O114. It's the lower of the two in r²SCAN+rVV10, but in RPBE the product of the plain reaction energy lies lower.", "eV": {"r²SCAN+rVV10": -1.24, "HSE06-D3(BJ)": -1.39, "rev-vdW-DF2": -1.04, "RPBE": 0.82}, "agreement": "The slab's 3 methods with dispersion agree on the sign, and span 0.35 eV, or 28% of r²SCAN+rVV10's value. RPBE, without dispersion, has the opposite sign to r²SCAN+rVV10."}, {"quantity": "reaction energy before anything leaves", "definition": "The energy of the path's end less that of the reactants apart.", "eV": {"r²SCAN+rVV10": -1.99, "HSE06-D3(BJ)": -2.1, "rev-vdW-DF2": -1.85, "RPBE": 0.56}, "agreement": "The slab's 3 methods with dispersion agree on the sign, and span 0.25 eV, or 13% of r²SCAN+rVV10's value. RPBE, without dispersion, has the opposite sign to r²SCAN+rVV10."}, {"quantity": "desorption energy of what leaves", "definition": "The energy of the products apart less that of the path's end. It includes the surface's relaxation afterwards, and no barrier to it was searched for.", "eV": {"r²SCAN+rVV10": 1.59, "HSE06-D3(BJ)": 1.42, "rev-vdW-DF2": 1.47, "RPBE": 0.22}, "agreement": "The slab's 3 methods with dispersion agree on the sign, and span 0.17 eV, or 11% of r²SCAN+rVV10's value. RPBE, without dispersion, has the same sign as r²SCAN+rVV10."}], "rate_constants": {"about": "log₁₀ of rates in s⁻¹ over one saddle at one site, by harmonic transition-state theory. Each takes its method's energies, and r²SCAN+rVV10's quantum vibrations of the atoms that the zero-point terms cover, with those under 50 cm⁻¹ raised to that. The spread is that of the methods with dispersion. It isn't the whole error, since tunnelling, other paths, anharmonic motion and the other atoms' entropy are left out. None is given where a barrier is too low for the theory, or from a molecule that the method binds by under 3kT. They haven't been checked against measurements, and aren't rates of growth or etching.", "tables": [{"of": "From the adsorbed complex over the saddle. The molecule can desorb instead, so this doesn't rank gases by how readily they react. The products lie above this saddle, so the whole step can be far slower.", "rates": [{"celsius": 100, "log10_per_second": {"r²SCAN+rVV10": 6.7, "HSE06-D3(BJ)": 6.8, "rev-vdW-DF2": 8.4, "RPBE": null}, "spread_in_decades": 1.7}, {"celsius": 200, "log10_per_second": {"r²SCAN+rVV10": 8.0, "HSE06-D3(BJ)": 8.0, "rev-vdW-DF2": 9.3, "RPBE": null}, "spread_in_decades": 1.3}, {"celsius": 300, "log10_per_second": {"r²SCAN+rVV10": 8.8, "HSE06-D3(BJ)": 8.9, "rev-vdW-DF2": 9.9, "RPBE": null}, "spread_in_decades": 1.1}, {"celsius": 400, "log10_per_second": {"r²SCAN+rVV10": 9.4, "HSE06-D3(BJ)": 9.4, "rev-vdW-DF2": 10.3, "RPBE": null}, "spread_in_decades": 0.9}]}, {"of": "Backwards from the path's end over the saddle. The molecule can desorb instead, so this doesn't rank gases by how readily they react.", "rates": [{"celsius": 100, "log10_per_second": {"r²SCAN+rVV10": 7.3, "HSE06-D3(BJ)": 6.7, "rev-vdW-DF2": 8.2, "RPBE": 6.4}, "spread_in_decades": 1.5}, {"celsius": 200, "log10_per_second": {"r²SCAN+rVV10": 8.6, "HSE06-D3(BJ)": 8.1, "rev-vdW-DF2": 9.2, "RPBE": 7.8}, "spread_in_decades": 1.1}, {"celsius": 300, "log10_per_second": {"r²SCAN+rVV10": 9.4, "HSE06-D3(BJ)": 9.0, "rev-vdW-DF2": 9.9, "RPBE": 8.8}, "spread_in_decades": 0.9}, {"celsius": 400, "log10_per_second": {"r²SCAN+rVV10": 10.0, "HSE06-D3(BJ)": 9.6, "rev-vdW-DF2": 10.4, "RPBE": 9.5}, "spread_in_decades": 0.8}]}]}, "notes": ["HSE06-D3(BJ)'s exact exchange is on VASP's coarser grid (PRECFOCK = Fast). "], "states": {"about": "All of these are r²SCAN+rVV10's, unless a key names another method. An atom's number is its place in the cell, and a bonded neighbour is any atom within about 1.3 times the sum of the covalent radii, which at a saddle can be a mere contact. Energies count from the surface before the step, with any arriving gas far away. An imaginary wavenumber is from DFT's curvature along a direction that the optimiser's model gave, so its size is roughly a lower limit. Stiff vibrations are the harmonic ones above 1300 cm⁻¹, of the atoms around the reacting bonds alone. A slab's gap and edges are those of the whole thin slab at its k-points, surface states and underside included, so they aren't the material's own. Where a molecule has no bound empty level, its LUMO is a state of its box. The dipole is the whole cell's, and is positive where its positive end is on top. Bader's charges are from VASP's smooth valence density, in basins that critic2 found, and in tests lay up to 0.23 e from those of our DFT code (about 6% of Si's, and 10% of H's). ", "in_order": [{"state": "the surface before the step", "is": "a minimum", "lengths_Å": {"O124–H144": 0.96, "H151–O124": 2.08, "O128–H151": 0.97}, "stiff_vibrations_per_cm": [3584, 3868], "bonded_neighbours_Å": {"O124": "H144 0.96, Al110 1.82, Al103 1.93", "O128": "H151 0.97, Al109 1.82, Al100 1.92", "H144": "O124 0.96", "H151": "O128 0.97"}, "bader_charges_e": {"O124": -1.47, "O128": -1.52, "H144": 0.64, "H151": 0.68}, "gap_eV": {"r²SCAN+rVV10": 4.96, "HSE06-D3(BJ)": 5.6}, "band_edges_from_the_vacuum_eV": {"r²SCAN+rVV10": {"highest_filled": -5.57, "lowest_empty": -0.6}, "HSE06-D3(BJ)": {"highest_filled": -6.36, "lowest_empty": -0.76}}, "dipole_e_Å": 0.85}, {"state": "the arriving gas", "is": "a molecule of NbC₁₀H₂₅O₅", "lengths_Å": {"Nb155–O158": 1.93}, "stiff_vibrations_per_cm": [1373, 1488, 2987, 3025], "bonded_neighbours_Å": {"Nb155": "O182 1.90, O190 1.91, O166 1.92, O174 1.93, O158 1.93", "O158": "C157 1.42, Nb155 1.93"}, "bader_charges_e": {"Nb155": 2.77, "O158": -1.15}, "homo_lumo_gap_eV": {"r²SCAN+rVV10": 4.62, "HSE06-D3(BJ)": 5.74}}, {"state": "the adsorbed complex", "is": "a minimum off the path, the lowest that was found with the gas whole, which may lie at another site", "energy_eV": -2.02, "lengths_Å": {"Nb155–O158": 1.98, "Nb155–O127": 2.23, "O190–H134": 1.73}, "stiff_vibrations_per_cm": [1361, 1474, 2956, 2986, 3580, 3864], "bonded_neighbours_Å": {"O127": "H150 0.99, Al108 1.91, Al99 2.30, Nb155 2.23", "H134": "O113 0.97", "Nb155": "O174 1.92, O182 1.95, O166 1.95, O158 1.98, O190 1.98, O127 2.23", "O158": "C157 1.41, Nb155 1.98", "O190": "C189 1.42, Nb155 1.98"}, "bader_charges_e": {"O127": -1.46, "H134": 0.68, "Nb155": 2.86, "O158": -1.17, "O190": -1.2, "sum over the atoms from the gas": -0.04}, "gap_eV": {"r²SCAN+rVV10": 3.41, "HSE06-D3(BJ)": 4.53}, "dipole_e_Å": 0.93, "other_bonds_since_the_reactants": "O127–Nb155 formed"}, {"state": "the path's start", "is": "a minimum", "energy_eV": -1.94, "lengths_Å": {"H144–O158": 1.83, "Nb155–O128": 2.22, "O124–H144": 0.96, "H151–O124": 2.14, "Nb155–O158": 1.94, "O128–H151": 0.99}}, {"state": "the saddle", "is": "a saddle", "energy_eV": -1.45, "lengths_Å": {"H144–O158": 1.66, "Nb155–O128": 2.11, "O124–H144": 0.99, "H151–O124": 1.21, "Nb155–O158": 1.98, "O128–H151": 1.31}, "angles_deg": {"O124–H144–O158": 148, "Nb155–O158–H144": 111, "O158–Nb155–O128": 92, "H151–O128–Nb155": 101}, "imaginary_wavenumber_per_cm": 1068, "stiff_vibrations_per_cm": [1331, 1366, 1486, 1693, 2958, 3010, 3274], "bonded_neighbours_Å": {"O124": "H144 0.99, H151 1.21, Al110 1.87, Al103 2.08", "O128": "Al109 1.93, Al100 2.19, Nb155 2.11", "H144": "O124 0.99", "H151": "O124 1.21", "Nb155": "O182 1.95, O174 1.95, O190 1.97, O158 1.98, O166 2.00, O128 2.11", "O158": "C157 1.41, Nb155 1.98"}, "bader_charges_e": {"O124": -1.46, "O128": -1.44, "H144": 0.69, "H151": 0.64, "Nb155": 2.87, "O158": -1.19}, "gap_eV": {"r²SCAN+rVV10": 3.73, "HSE06-D3(BJ)": 4.83}, "dipole_e_Å": 0.8}, {"state": "the path's end", "is": "a minimum", "energy_eV": -1.99, "lengths_Å": {"H144–O158": 1.04, "Nb155–O128": 1.92, "O124–H144": 1.44, "H151–O124": 0.98, "Nb155–O158": 2.2, "O128–H151": 2.34}, "stiff_vibrations_per_cm": [1376, 1488, 1575, 2382, 3000, 3091, 3407], "bonded_neighbours_Å": {"O124": "H151 0.98, Al110 1.85, Al103 1.95", "O128": "Al109 1.88, Al100 2.26, Nb155 1.92", "H144": "O158 1.04", "H151": "O124 0.98", "Nb155": "O128 1.92, O182 1.92, O174 1.97, O190 1.97, O166 1.99, O158 2.20", "O158": "H144 1.04, C157 1.44, Nb155 2.20"}, "bader_charges_e": {"O124": -1.49, "O128": -1.35, "H144": 0.68, "H151": 0.68, "Nb155": 2.86, "O158": -1.26}, "gap_eV": {"r²SCAN+rVV10": 3.75, "HSE06-D3(BJ)": 4.88}, "dipole_e_Å": 0.91}, {"state": "the surface after the step", "is": "a minimum", "lengths_Å": {"Nb155–O128": 1.86, "H151–O124": 0.97, "O128–H151": 2.42}, "stiff_vibrations_per_cm": [3610], "bonded_neighbours_Å": {"O124": "H151 0.97, Al110 1.81, Al103 1.91", "O128": "Nb155 1.86, Al109 1.90", "H151": "O124 0.97", "Nb155": "O128 1.86, O182 1.91, O190 1.95, O174 1.95, O166 1.96"}, "bader_charges_e": {"O124": -1.51, "O128": -1.26, "H151": 0.66, "Nb155": 2.78}, "gap_eV": {"r²SCAN+rVV10": 3.64, "HSE06-D3(BJ)": 4.74}, "band_edges_from_the_vacuum_eV": {"r²SCAN+rVV10": {"highest_filled": -5.08, "lowest_empty": -1.43}, "HSE06-D3(BJ)": {"highest_filled": -5.84, "lowest_empty": -1.1}}, "dipole_e_Å": 1.22, "other_bonds_since_the_reactants": "Al100–O128 parted"}, {"state": "the leaving gas", "is": "a molecule of C₂H₆O", "lengths_Å": {"H144–O158": 0.96}, "stiff_vibrations_per_cm": [1429, 1511, 2962, 2993, 3806], "bonded_neighbours_Å": {"H144": "O158 0.96", "O158": "H144 0.96, C157 1.43"}, "bader_charges_e": {"H144": 0.61, "O158": -1.18}, "homo_lumo_gap_eV": {"r²SCAN+rVV10": 6.29, "HSE06-D3(BJ)": 6.94}}]}, "structures": {"about": "Positions in Å of the reacting groups and the atoms that hold them, with the vacuum along +z. The slab is periodic in its plane, so two bonded atoms may be printed a cell apart. The minima and saddles are r²SCAN+rVV10's.", "the path's start": "Al100 1.74 5.20 11.34; Al103 5.40 8.29 11.40; Al109 3.60 3.09 11.70; Al110 2.69 7.79 11.72; O124 4.23 7.33 12.51; O128 3.33 4.60 12.85; H144 4.34 7.19 13.46; H151 4.09 5.20 12.63; Nb155 3.38 4.58 15.07; C156 3.57 8.66 15.95; C157 4.45 7.43 15.94; O158 3.93 6.45 15.08; H159 4.02 9.45 16.57; H160 3.42 9.05 14.94; H161 2.58 8.42 16.37; H162 5.47 7.69 15.59; H163 4.54 7.00 16.94; C164 -0.73 5.48 15.96; C165 0.69 6.00 15.83; O166 1.47 5.14 15.02; H167 -0.73 4.49 16.41; H168 -1.19 5.42 14.97; H169 -1.32 6.15 16.59; H170 1.17 6.09 16.82; H171 0.69 7.00 15.38; C172 3.91 4.30 19.30; C173 3.17 3.85 18.06; O174 3.45 4.72 16.99; H175 4.99 4.29 19.14; H176 3.61 5.31 19.58; H177 3.68 3.63 20.14; H178 2.09 3.84 18.25; H179 3.46 2.82 17.78; C180 1.89 0.67 16.05; C181 1.56 2.08 15.60; O182 2.74 2.76 15.21; H183 2.50 0.16 15.30; H184 2.47 0.68 16.98; H185 0.97 0.09 16.22; H186 0.87 2.06 14.75; H187 1.06 2.64 16.41; C188 6.00 1.79 15.86; C189 6.16 3.30 15.86; O190 5.22 3.90 14.99; H191 6.74 1.33 16.54; H192 5.00 1.50 16.19; H193 6.16 1.39 14.85; H194 7.17 3.57 15.52; H195 6.02 3.71 16.87", "the saddle": "Al100 1.73 5.20 11.36; Al103 5.42 8.27 11.34; Al109 3.60 3.19 11.74; Al110 2.64 7.79 11.69; O124 4.16 7.10 12.52; O128 3.31 4.77 12.82; H144 4.24 7.22 13.50; H151 3.91 5.91 12.56; Nb155 3.39 4.72 14.93; C156 3.74 8.79 16.03; C157 4.52 7.49 15.98; O158 3.97 6.61 15.02; H159 4.20 9.48 16.75; H160 3.70 9.27 15.05; H161 2.71 8.60 16.35; H162 5.57 7.68 15.70; H163 4.51 6.98 16.95; C164 -0.68 5.51 15.98; C165 0.72 6.08 15.85; O166 1.48 5.32 14.94; H167 -0.65 4.48 16.35; H168 -1.18 5.53 15.01; H169 -1.27 6.11 16.69; H170 1.24 6.09 16.82; H171 0.67 7.12 15.50; C172 3.89 4.44 19.19; C173 3.14 4.00 17.95; O174 3.43 4.85 16.87; H175 4.97 4.39 19.03; H176 3.63 5.46 19.46; H177 3.64 3.79 20.04; H178 2.05 4.03 18.15; H179 3.39 2.97 17.69; C180 1.92 0.81 15.99; C181 1.60 2.23 15.57; O182 2.76 2.89 15.13; H183 2.52 0.31 15.22; H184 2.52 0.80 16.91; H185 1.01 0.24 16.16; H186 0.87 2.22 14.75; H187 1.14 2.79 16.40; C188 6.12 2.01 15.85; C189 6.15 3.53 15.88; O190 5.25 4.06 14.94; H191 6.81 1.60 16.60; H192 5.12 1.64 16.06; H193 6.43 1.65 14.86; H194 7.16 3.89 15.65; H195 5.87 3.91 16.88", "the path's end": "Al100 1.73 5.18 11.37; Al103 5.41 8.31 11.36; Al109 3.58 3.13 11.75; Al110 2.69 7.77 11.70; O124 4.26 7.29 12.56; O128 3.20 4.52 12.95; H144 3.99 7.06 13.95; H151 4.55 6.36 12.43; Nb155 3.30 4.55 14.87; C156 4.20 8.71 16.15; C157 4.73 7.34 15.80; O158 3.82 6.68 14.90; H159 4.90 9.24 16.80; H160 4.03 9.31 15.25; H161 3.24 8.62 16.67; H162 5.71 7.40 15.30; H163 4.82 6.71 16.68; C164 -0.70 5.46 16.02; C165 0.70 6.02 15.87; O166 1.44 5.25 14.94; H167 -0.66 4.43 16.39; H168 -1.21 5.47 15.05; H169 -1.28 6.06 16.73; H170 1.24 6.03 16.83; H171 0.66 7.06 15.50; C172 3.82 4.84 19.18; C173 3.11 4.15 18.03; O174 3.36 4.80 16.82; H175 4.91 4.83 19.03; H176 3.50 5.88 19.26; H177 3.61 4.34 20.13; H178 2.03 4.14 18.23; H179 3.43 3.10 17.97; C180 2.13 0.63 16.14; C181 1.69 2.01 15.69; O182 2.78 2.71 15.15; H183 2.63 0.10 15.32; H184 2.84 0.70 16.97; H185 1.27 0.04 16.47; H186 0.90 1.93 14.92; H187 1.26 2.58 16.53; C188 6.41 2.37 15.98; C189 6.18 3.86 15.92; O190 5.23 4.17 14.91; H191 7.13 2.12 16.76; H192 5.47 1.85 16.19; H193 6.79 2.01 15.02; H194 7.12 4.38 15.68; H195 5.81 4.25 16.88"}, "notes_on_the_results": {"doubts": ["This path's product lies 0.8 eV above the lowest that was found in r²SCAN+rVV10, so the rise to it is this path's alone, and the step's may be far lower."]}, "run_times": ["search for the step's paths with the learned potential PET-MAD and D3(BJ) (195 atoms): 7,180 s on 16 vCPUs (Intel Xeon).", "first guesses at the step's saddles with the learned potential PET-MAD and D3(BJ) (195 atoms): 1,120 s on 16 vCPUs (AMD EPYC).", "searches for saddles and their ends with a learned potential, and not DFT, 3 runs (195 atoms): 44 to 403 s each on one shared H100.", "turning groups about their bonds, with no energies: 7 s on 4 vCPUs (AMD EPYC).", "relaxations with a learned potential, and not DFT, 2 runs (186 to 195 atoms): 61 to 80 s each on one shared H100.", "checks of the proposed structures with the learned potential PET-MAD and D3(BJ), 2 runs (195 atoms): 88 to 560 s each on 8 vCPUs (Intel Xeon).", "r²SCAN+rVV10 relaxation in VASP, with the learned potential PET-MAD choosing the steps, 11 runs (154 to 195 atoms): 578 to 2,702 s each on 32 vCPUs (AMD EPYC, Intel Xeon).", "r²SCAN+rVV10 single point in VASP, after a rough start in RPBE, 14 runs (154 to 195 atoms): 382 to 1,923 s each on 32 vCPUs (AMD EPYC, Intel Xeon).", "r²SCAN+rVV10 relaxation of a molecule in VASP, with the learned potential PET-MAD choosing the steps, 3 runs (9 to 41 atoms): 117 to 1,548 s each on 8 vCPUs (AMD EPYC, Intel Xeon).", "r²SCAN+rVV10 single point of a molecule in VASP, after a rough start in RPBE, 3 runs (9 to 41 atoms): 96 to 731 s each on 8 vCPUs (AMD EPYC, Intel Xeon).", "r²SCAN+rVV10 search for saddles and their ends in VASP, with the learned potential PET-MAD choosing the steps (195 atoms): 8,744 s on 32 vCPUs (Intel Xeon).", "search for the lowest product with the learned potential PET-MAD and D3(BJ) (195 atoms): 736 s on 16 vCPUs (Intel Xeon).", "relaxations with the learned potential PET-MAD and D3(BJ) (186 atoms): 354 s on 16 vCPUs (Intel Xeon).", "rev-vdW-DF2 single point in VASP, after a rough start in RPBE, 6 runs (154 to 195 atoms): 265 to 1,109 s each on 16 vCPUs (AMD EPYC, Intel Xeon).", "RPBE single point in VASP, after a rough start in RPBE, 6 runs (154 to 195 atoms): 256 to 996 s each on 16 vCPUs (AMD EPYC, Intel Xeon).", "HSE06-D3(BJ) single point in VASP, after a rough start in RPBE, 6 runs (154 to 195 atoms): 426 to 3,263 s each on 32 vCPUs (AMD EPYC, Intel Xeon).", "rev-vdW-DF2 single point of a molecule in VASP, after a rough start in RPBE, 2 runs (9 to 41 atoms): 49 to 394 s each on 8 vCPUs (AMD EPYC, Intel Xeon).", "RPBE single point of a molecule in VASP, after a rough start in RPBE, 2 runs (9 to 41 atoms): 28 to 348 s each on 8 vCPUs (Intel Xeon).", "HSE06-D3(BJ) single point of a molecule in VASP, after a rough start in RPBE, 2 runs (9 to 41 atoms): 37 to 814 s each on 8 vCPUs (AMD EPYC).", "r²SCAN+rVV10 force constants by finite differences in VASP, 5 runs (154 to 195 atoms): 5,951 to 18,122 s each on 32 vCPUs (AMD EPYC, Intel Xeon).", "r²SCAN+rVV10 force constants by finite differences in VASP, 2 runs (9 to 41 atoms): 1,113 to 12,703 s each on 8 vCPUs (Intel Xeon)."]}